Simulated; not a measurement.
{"formula": "MgV4Ru5", "space_group": "P4/mmm", "property": "relaxed structure and formation energy", "method": {"name": "r²SCAN", "program": "dft", "known_error": "On magnetic metals in our tests, it missed measured formation enthalpies by 0.08 eV per atom and volumes by 2% on average. Its competing phases and elements may have used one too. Put on one zero, their energies agreed within 0.13 meV per atom in nine of ten, but about one magnetic run in fifty ended in another state."}, "notes": ["A learned potential took the relaxation's first steps, and DFT finished it. No distortion of lower symmetry was looked for, except any that an order of spins or orbitals brings, so the crystal may be unstable against one.", "The hull is built from a list of measured and predicted phases of these elements, in the same method. Most of those were relaxed by a learned potential and then loosely by DFT, which in a few left the potential's cell as it was.", "In our tests the cohesive energies of 22 transition metals missed by 0.4 eV per atom on average, and a compound carries its elements' errors in proportion.", "The states at the Fermi level are averaged over about 0.1 eV.", "A label such as V1 counts that element's sites, in the structure's order.", "The formation energy is relative to hcp Mg, bcc V and hcp Ru.", "Our list of phases has no other structure of this formula, so none was compared."], "caution": "Some of these results are doubtful; see the notes after them.", "structure": {"cell": {"a": 2.994, "c": 15.288}, "sites": [["Mg", "1a", 0, 0, 0], ["V", "2g", 0, 0, 0.2006], ["V", "2g", 0, 0, 0.4011], ["Ru", "1d", 0.5, 0.5, 0.5], ["Ru", "2h", 0.5, 0.5, 0.1159], ["Ru", "2h", 0.5, 0.5, 0.3067]], "relaxed_in": "r²SCAN", "before_relaxation": {"source": "a calculated one from the Alexandria database", "space_group": "P4/mmm", "cell": {"a": 3.01, "c": 15.424}, "sites": [["Mg", "1a", 0, 0, 0], ["V", "2g", 0, 0, 0.2005], ["V", "2g", 0, 0, 0.4008], ["Ru", "1d", 0.5, 0.5, 0.5], ["Ru", "2h", 0.5, 0.5, 0.1151], ["Ru", "2h", 0.5, 0.5, 0.3069]]}}, "values": {"formation_energy_eV_per_atom": -0.341, "energy_above_hull_meV_per_atom": 7, "cohesive_energy_eV_per_atom": 5.53, "band_gap_eV": 0.0, "states_at_fermi_level_per_eV_per_atom": 0.74, "unenhanced_sommerfeld_coefficient_mJ_per_K2_per_mol_of_atoms": 1.75, "density_g_per_cm3": 8.89, "volume_Å3_per_atom": 13.7, "magnetic_order": "ferromagnetic", "kind_of_order_is_decided_in_this_method": false, "net_moment_μB_per_formula_unit": 1.47, "dimensions_of_bonding": 3, "is_polar": false, "nearest_neighbours_Å": {"V–Ru": 2.48, "Mg–Ru": 2.76}, "neighbours": {"Mg": "8 Ru at 2.76 Å, 4 Mg at 2.99 Å and 2 V at 3.07 Å", "V1": "8 Ru (4 at 2.48 and 4 at 2.67 Å), 5 V (4 at 2.99 and 1 at 3.07 Å) and 1 Mg at 3.07 Å", "V2": "8 Ru (4 at 2.56 and 4 at 2.60 Å) and 6 V (4 at 2.99, 1 at 3.02 and 1 at 3.07 Å)", "Ru1": "8 V at 2.60 Å and 6 Ru (2 at 2.96 and 4 at 2.99 Å)", "Ru2": "4 V at 2.48 Å, 4 Mg at 2.76 Å and 5 Ru (1 at 2.92 and 4 at 2.99 Å)", "Ru3": "8 V (4 at 2.56 and 4 at 2.67 Å) and 6 Ru (1 at 2.92, 1 at 2.96 and 4 at 2.99 Å)"}, "lowest_mixture_of_other_formulas": [{"formula": "MgV2Ru3", "space_group": "P4/mmm", "share_of_atoms": 0.6, "formation_energy_eV_per_atom": -0.361, "structure_is_from": "OQMD"}, {"formula": "V5Ru3", "space_group": "Cmmm", "share_of_atoms": 0.2, "formation_energy_eV_per_atom": -0.367, "structure_is_from": "Alexandria"}, {"formula": "V3Ru5", "space_group": "Pbam", "share_of_atoms": 0.2, "formation_energy_eV_per_atom": -0.29, "structure_is_by_analogy": true}], "energy_above_that_mixture_meV_per_atom": 7}, "notes_on_the_results": {"notes": ["Another state ties with parallel spins, which are shown by convention.", "The relaxed crystal is itself among the listed phases, one from Alexandria.", "The magnetic order is undecided, since the lowest states are too close to rank with confidence. DFT often gives a metal weak moments that the real one lacks, so this one's may not be real."]}, "run_times": {"relaxation_and_ground_state": ["The learned potential PET-OMat, first guess at the structure, which DFT may not use (10 atoms): 8 s on 4 vCPUs (AMD EPYC).", "r²SCAN single point, 6 runs (10 atoms): from 12 s (324 k-points, light settings) to 34 s (324 k-points, spin-polarised, light settings) on 4 vCPUs (AMD EPYC), summing to 2.1 min.", "r²SCAN single point, 4 runs (spin-polarised): from 15 s (10 atoms, 676 k-points) to 17 s (20 atoms, 338 k-points) on 16 vCPUs (AMD EPYC), summing to 65 s.", "r²SCAN relaxation (10 atoms, 288 k-points, spin-polarised, 5 steps): 13 s on 16 vCPUs (AMD EPYC).", "r²SCAN single point, 4 runs (10 atoms, 324 k-points, spin-polarised, light settings): 89 s to 6.7 min each on 4 vCPUs (AMD EPYC), summing to 18 min.", "r²SCAN single point, 18 runs (20 atoms, spin-polarised, light settings): from 21 s (200 k-points) to 3.0 min (162 k-points) on 16 vCPUs (AMD EPYC), summing to 23 min.", "r²SCAN single point with band energies (10 atoms, 676 k-points, bands at 169 k-points, spin-polarised): 24 s on 16 vCPUs (AMD EPYC).", "Together these used 7.9 vCPU-hours."]}}